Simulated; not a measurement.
{"formula": "Cu3VS4", "space_group": "P-43m", "property": "relaxed structure and ground state", "method": {"name": "AM05", "program": "VASP 6.6.1", "in_general": "The crystal is relaxed with density functional theory in VASP, a plane-wave PAW code, using AM05, a GGA functional, with spin. DFT starts from a learned potential's guess (PET-MAD or PET-OMat) where that lies near the starting structure, and from the starting structure too where the guess goes far. A few collinear magnetic orders are tried wherever a moment survives, and the relaxation keeps the starting symmetry unless such an order lowers it. All this is at 0 K, for perfectly ordered crystals, without zero-point energy, spin–orbit coupling, a Hubbard U or long-range dispersion forces. VASP gives the energies, forces and stresses, and our own optimiser moves the atoms and the cell, with the stress corrected for the finite cutoff."}, "structure": {"cell": {"a": 5.344}, "sites": [["Cu", "3c", 0, 0.5, 0.5], ["V", "1b", 0.5, 0.5, 0.5], ["S", "4e", 0.2627, 0.2627, 0.2627]], "relaxed_in": "AM05", "starting_structure": "a measured one from the Crystallography Open Database", "before_relaxation": {"space_group": "P-43m", "cell": {"a": 5.391}, "sites": [["Cu", "3c", 0, 0.5, 0.5], ["V", "1b", 0.5, 0.5, 0.5], ["S", "4e", 0.2628, 0.2628, 0.2628]]}}, "values": {"volume_Å3_per_atom": 19.07, "density_g_per_cm3": 4.02, "band_gap_eV": 1.06, "least_direct_gap_eV": 1.4, "magnetic_order": "none"}, "measured": ["Measured at an unlisted temperature: a = 5.391 Å (Trojer, American Mineralogist 51, 890, 1966; COD 9000142). The relaxed volume is 2.6% smaller. In the measured cell, the relaxed fractional coordinates put every atom within 0.01 Å of its measured place."], "notes_on_the_results": {"notes": ["Relaxed Cu₃VS₄: space group P-43m, 8 atoms in the primitive cell, 19.07 Å³ per atom, 4.02 g/cm³", "Neighbours: Cu has 4 S at 2.28 Å and 2 V at 2.67 Å [CuS₄ tetrahedron, angles 104 to 112°]. V has 4 S at 2.20 Å and 6 Cu at 2.67 Å [VS₄ tetrahedron]. S has 1 V at 2.20 Å and 3 Cu at 2.28 Å. The shortest Cu–Cu distance is 3.78 Å.", "Elemental S couldn't be calculated in AM05, so there is no formation energy.", "Magnetism: no moments survive from a start with parallel spins.", "Band gap (AM05): 1.06 eV, indirect, from R to X. The least direct gap is 1.40 eV, at a point near k = (0.5, 0.5, 0.2). Here k is in the reciprocal axes of the conventional cell."]}, "run_times": {"this_calculation": ["VASP, AM05 single point, 2 runs (8 atoms): 22 s (32 k-points, spin-polarised, light settings) and 25 s (128 k-points) on 16 vCPUs (AMD EPYC).", "The learned potential PET-OMat, finite-difference Hessian to precondition DFT's relaxation (8 atoms): 14 s on 4 vCPUs (AMD EPYC).", "VASP, AM05 relaxation (8 atoms, 32 k-points, 3 steps): 31 s on 16 vCPUs (AMD EPYC).", "VASP, AM05 single point with band energies (8 atoms, 54 k-points, bands at 70 k-points): 40 s on 16 vCPUs (Intel Xeon).", "Together these used 32 vCPU-minutes."]}}